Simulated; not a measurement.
{"formula": "AuRh2Te4", "space_group": "C2/m", "property": "orbital make-up of the electronic states", "method": {"name": "r²SCAN, with Löwdin's projections of the states", "program": "our DFT code", "known_error": "In our tests on 61 crystals, our DFT code and VASP agreed within 0.05 eV on a centre and 1 point on a share nine times in ten, but another choice of orbitals often changes a share by 10 to 60% of itself, and typically moves a centre by 0.1 eV, or by 0.3 for an early metal's d and 0.7 for a metal's p."}, "notes": ["Our DFT code projects the states on free atoms' orbitals, made orthogonal by Löwdin's method, and our own script averages over energy, so counts and shares are approximate.", "A shell's centre is the mean energy of the middle 80% of its filled states, over all its element's atoms, and its marks are the means around their 10% and 90% points. Its count includes its share of the bonds, so a formally empty shell has one too.", "Energies are from the Fermi level, and states are counted down to −12 eV, or −17 for Te 5s and Te 5p. A shell may have gaps between its marks, so its centre is a mean and needn't be a level. Weight in a distant band can pull a mark far out, and the centre too.", "Densities of states are of both spins, and are converged to about 5%, except beside narrow peaks and in dips. Those at the Fermi level are averaged over about 0.1 eV, so beside a steep edge they take in its tail.", "The rest of the states lies in shells that aren't named, such as most elements' outer s, or in no orbital, as between the atoms. Most metals' empty p shells aren't projected on, so their neighbours' counts and shares take in part of that weight.", "These states are calculated without spin–orbit coupling, which would split Au 5d and Te 5p."], "structure": {"cell": {"a": 13.443, "b": 4.168, "c": 7.013, "beta": 119.94}, "sites": [["Au", "2a", 0, 0, 0], ["Rh", "4i", 0.2472, 0, 0.2394], ["Te", "4i", 0.1407, 0, 0.7963], ["Te", "4i", 0.36, 0, 0.6838]], "relaxed_in": "r²SCAN", "starting_structure": "a calculated one from the Alexandria database"}, "values": {"filled_shells": {"Au 5d": {"electrons_per_atom": 9.7, "centre_eV": -4.57, "lower_mark_eV": -5.8, "upper_mark_eV": -2.5}, "Rh 4d": {"electrons_per_atom": 8.4, "centre_eV": -2.68, "lower_mark_eV": -5.0, "upper_mark_eV": -1.0}, "Te 5s": {"electrons_per_atom": 1.8, "centre_eV": -11.83, "lower_mark_eV": -12.9, "upper_mark_eV": -7.2}, "Te 5p": {"electrons_per_atom": 4.1, "centre_eV": -3.61, "lower_mark_eV": -6.1, "upper_mark_eV": -0.8}}, "states_at_the_fermi_level_per_eV_per_atom": 0.36, "mean_states_per_eV_per_atom_in_ranges_from_the_fermi_level": {"−1.5 to 0 eV": 0.72, "−0.3 to 0 eV": 0.39, "0 to 0.3 eV": 0.31, "0 to 1.5 eV": 0.44}, "shares_at_the_fermi_level_percent": {"Te 5p": 64, "Rh 4d": 22, "Au 5d": 6, "Te 5s": 3, "the rest": 5}, "states_at_the_fermi_level_per_eV_per_atom_of_its_element": {"Au 5d": 0.15, "Rh 4d": 0.28, "Te 5s": 0.019, "Te 5p": 0.41}}, "ground_state": {"method": "r²SCAN", "program": "our DFT code", "energy_above_hull_meV_per_atom": 110, "magnetic_order": "none"}, "notes_on_the_results": {"notes": ["Within 1.5 eV of the Fermi level the density of states, per eV and atom and averaged over about 0.1 eV, is highest (1.08) at the lower end of that range. Within 1.5 eV of the Fermi level it is lowest (0.26) at +0.35 eV."]}, "run_times": {"this_property": ["Our DFT code, r²SCAN single point with density of states (7 atoms, 486 k-points, 3,179-point k-mesh for the density of states): 87 s on 16 vCPUs (Intel Xeon)."]}}